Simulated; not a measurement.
{"formula": "Mo2CrSi", "space_group": "P4_2/mmc", "property": "electric field gradients and quadrupole couplings", "method": {"name": "r²SCAN", "program": "dft", "known_error": "In our tests on 74 crystals, none a known magnet or with a U, 83 quadrupole couplings lay typically 10% from the measured ones, but small ones can be far off, and in four salts with nearly degenerate d orbitals Fe's Mössbauer splittings were mostly 1.6 to 3 times too large."}, "notes": ["The gradients are for atoms at rest. Vzz is the tensor's principal value of largest size. A coupling is the size of eQVzz/h, for the isotope's tabulated quadrupole moment Q (Stone, IAEA, INDC(NDS)-0833, 2021).", "The gradients are those of the magnetic state, whose order, uneven filling of the orbitals or slight distortion can give a site a gradient or an asymmetry that the structure's symmetry forbids. Where it makes a site's atoms differ, the largest is given. An NQR line leaves out the hyperfine field of that order, which would split it.", "The remaining notes are on the crystal's structure and ground state.", "r²SCAN puts the magnetic metals Cr, Fe and Co too low in energy beside many of their compounds, so one that has been made can seem unstable, most of all where that element is among its competing phases.", "r²SCAN can give a metal moments that are too large, or that the real one lacks, and can choose the wrong order."], "caution": "Some of these results are doubtful; see the notes after them.", "values": {"sites": {"Mo": {"Vzz_1e21_V_per_m2": -5.83, "asymmetry": 0.85, "isotope": "95Mo", "quadrupole_coupling_size_MHz": 3.1, "highest_NQR_line_MHz": 0.84}, "Cr": {"Vzz_1e21_V_per_m2": 1.82, "asymmetry": 0.0, "Vzz_axis": "along c (towards a neighbouring Cr)", "isotope": "53Cr", "quadrupole_coupling_size_MHz": 6.61, "highest_NQR_line_MHz": 3.3}, "Si": {"Vzz_1e21_V_per_m2": 1.82, "asymmetry": 0.44}}}, "structure": {"cell": {"a": 4.858, "c": 4.728}, "sites": [["Mo", "4j", 0.253, 0, 0], ["Cr", "2f", 0.5, 0.5, 0.25], ["Si", "2c", 0, 0.5, 0]], "relaxed_in": "r²SCAN", "starting_structure": "a calculated one from the Open Quantum Materials Database"}, "ground_state": {"method": "r²SCAN", "program": "dft", "energy_above_hull_meV_per_atom": 63, "magnetic_order": "antiferromagnetic"}, "notes_on_the_results": {"notes": ["By Löwdin's projections, Cr's d orbitals hold 5.12 electrons, and dxy + dx²−y² − (dxz + dyz)/2 − dz² is +0.01, with z along the axis of Vzz. These counts move charge from anions to cations, so they compare only between sites with like neighbours, and to about 0.03 electron. A positive imbalance makes Vzz more positive, but uneven p orbitals, which aren't counted, often outweigh it.", "At Mo and Si, a coarser mesh of k-points may change the gradient by up to a quarter, or by 0.04 × 10²¹ V/m² where it is small.", "Where the asymmetry is near 1, Vzz's sign and axis say little."]}, "run_times": {"this_property": ["r²SCAN single point with electric field gradients, 2 runs (8 atoms, spin-polarised): 41 s (1,694 k-points) and 1.8 min (3,528 k-points) on 16 vCPUs (Intel Xeon).", "r²SCAN single point (8 atoms, 896 k-points, spin-polarised): 2.8 min on 4 vCPUs (Intel Xeon).", "Together these used 51 vCPU-minutes."]}}